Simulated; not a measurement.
{"formula": "Ti2OsPtSb2", "space_group": "I-42d", "property": "effective masses", "method": {"name": "r²SCAN without spin–orbit coupling or phonons, as the bare bands' conductivity masses, averaged over each edge's carriers at 300 K", "program": "The DFT code and BoltzTraP2 26.3.1", "known_error": "We have no test on the edges of a gap that may lie between d levels, whose masses depend strongly on the functional."}, "notes": ["A carrier's mass is the harmonic mean over directions.", "The distance to the next band is the least at one k-point, among the states within 0.1 eV of the edge.", "Spin–orbit coupling on its heavy atoms can change the masses markedly.", "Coordinates of k are in the reciprocal axes of the conventional cell.", "The remaining notes are on the crystal's structure and ground state.", "With spin–orbit coupling a gap in r²SCAN is usually too narrow, so it needn't be nearer the real one than the gap without."], "caution": "The crystal's structure or ground state is in some doubt; see the notes after the results.", "structure": {"cell": {"a": 6.172, "c": 12.315}, "sites": [["Ti", "8d", 0.2431, 0.25, 0.125], ["Os", "4a", 0, 0, 0], ["Pt", "4b", 0, 0, 0.5], ["Sb", "8d", 0.755, 0.25, 0.125]], "relaxed_in": "r²SCAN", "starting_structure": "a calculated one from the Open Quantum Materials Database"}, "values": {"electron_mass_mₑ": 0.81, "electron_masses_by_direction_mₑ": {"in the ab plane": 0.82, "along c": 0.79}, "electron_density_of_states_mass_mₑ": 1.6, "effective_density_of_conduction_states_at_300_K_per_cm3": 5.3e+19, "conduction_bottom_at": "zone-boundary point k = (0, 0, 1)", "distance_to_the_next_conduction_band_eV": 0.0, "hole_mass_mₑ": 1.1, "hole_masses_by_direction_mₑ": {"in the ab plane": 1.0, "along c": 1.1}, "hole_density_of_states_mass_mₑ": 3.9, "effective_density_of_valence_states_at_300_K_per_cm3": 1.9e+20, "valence_top_at": "Γ", "distance_to_the_next_valence_band_eV": 0.0}, "ground_state": {"method": "r²SCAN", "program": "dft", "energy_above_hull_meV_per_atom": 0, "magnetic_order": "none"}, "notes_on_the_results": {"notes": ["The conduction band comes within 0.02 eV of its bottom at Γ too.", "Two bands meet at the conduction bottom, to within 5 meV.", "Three bands meet at the valence top, to within 5 meV.", "The remaining notes are on the crystal's structure and ground state.", "Without spin–orbit coupling, a narrow gap in r²SCAN of a compound of Sb, Te, Hg or Tl can be too wide as well as too narrow."]}, "run_times": {"this_property": ["r²SCAN single point with band energies (12 atoms, 36 k-points, bands at 30 k-points): 16 s on 4 vCPUs (Intel Xeon).", "r²SCAN single point with band energies, 5 runs (12 atoms, 36 k-points): from 21 s (bands at 253 k-points) to 44 s (bands at 249 k-points) on 16 vCPUs, summing to 2.7 min.", "BoltzTraP2, band interpolation and Boltzmann transport (12 atoms, 9 bands, 682 irreducible k-points): 22 s on 4 vCPUs (AMD EPYC).", "Together these used 45 vCPU-minutes."]}}